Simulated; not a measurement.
{"formula": "Ni5Zn2GeB2", "space_group": "P4/mbm", "property": "relaxed structure and formation energy", "method": {"name": "r²SCAN", "program": "dft", "known_error": "On alloys and other crystals with few anions or none in our tests, it missed measured formation enthalpies by 0.05 eV per atom and volumes by 1.5% on average. Its competing phases and elements may have used any of our builds. Put on one zero, their energies agreed within 0.13 meV per atom in nine of ten, but about one magnetic run in fifty ended in another state."}, "notes": ["A learned potential took the relaxation's first steps, and DFT finished it. No distortion of lower symmetry was looked for, except any that an order of spins or orbitals brings, so the crystal may be unstable against one.", "The hull is built from a list of measured and predicted phases of these elements, in the same method. Most of those were relaxed by a learned potential and then loosely by DFT, which in a few left the potential's cell as it was.", "In our tests the cohesive energies of 22 transition metals missed by 0.4 eV per atom on average, and a compound carries its elements' errors in proportion.", "The states at the Fermi level are averaged over about 0.1 eV.", "A label such as Ni1 counts that element's sites, in the structure's order.", "Our list of phases has no other structure of this formula, so none was compared."], "values": {"formation_energy_eV_per_atom": -0.218, "energy_above_hull_meV_per_atom": 64, "cohesive_energy_eV_per_atom": 4.46, "band_gap_eV": 0.0, "states_at_fermi_level_per_eV_per_atom": 0.44, "unenhanced_sommerfeld_coefficient_mJ_per_K2_per_mol_of_atoms": 1.03, "density_g_per_cm3": 8.24, "volume_Å3_per_atom": 10.45, "magnetic_order": "none", "dimensions_of_bonding": 3, "is_polar": false, "nearest_neighbours_Å": {"Ni–B": 2.01, "Ni–Ge": 2.43, "Zn–B": 2.45}, "neighbours": {"Ni1": "4 B at 2.06 Å, 4 Ni at 2.49 Å and 4 Zn at 2.56 Å", "Ni2": "2 B at 2.01 Å (89° apart), 2 Ge at 2.43 Å, 2 Ni at 2.49 and 2.57 Å and 4 Zn (2 at 2.63 and 2 at 2.70 Å)", "Zn": "3 B (1 at 2.45 and 2 at 2.61 Å), 10 Ni (2 at 2.56, 4 at 2.63 and 4 at 2.70 Å) and 2 Zn at 2.83 Å", "Ge": "8 Ni at 2.43 Å and 2 Ge at 2.83 Å", "B": "6 Ni (4 at 2.01 and 2 at 2.06 Å) and 3 Zn (1 at 2.45 and 2 at 2.61 Å)"}, "shortest_distances_of_other_pairs_Å": {"Zn–Ge": 3.17}, "lowest_mixture_of_other_formulas": [{"formula": "Ni3ZnB2", "space_group": "C2/m", "share_of_atoms": 0.4, "formation_energy_eV_per_atom": -0.29, "structure_is_from": "the Materials Project"}, {"formula": "Ni3Zn2B", "space_group": "C2/m", "share_of_atoms": 0.4, "formation_energy_eV_per_atom": -0.283, "structure_is_from": "OQMD"}, {"formula": "NiGe", "space_group": "Pnma", "share_of_atoms": 0.2, "formation_energy_eV_per_atom": -0.263, "structure_is_from": "the Materials Project"}], "energy_above_that_mixture_meV_per_atom": 64}, "structure": {"cell": {"a": 8.598, "c": 2.828}, "sites": [["Ni", "2c", 0, 0.5, 0.5], ["Ni", "8j", 0.0697, 0.219, 0.5], ["Zn", "4g", 0.1759, 0.6759, 0], ["Ge", "2a", 0, 0, 0], ["B", "4g", 0.377, 0.877, 0]], "relaxed_in": "r²SCAN", "before_relaxation": {"source": "a calculated one from the Alexandria database", "space_group": "P4/mbm", "cell": {"a": 8.711, "c": 2.85}, "sites": [["Ni", "2c", 0, 0.5, 0.5], ["Ni", "8j", 0.0702, 0.2195, 0.5], ["Zn", "4g", 0.1761, 0.6761, 0], ["Ge", "2a", 0, 0, 0], ["B", "4g", 0.3774, 0.8774, 0]]}}, "notes_on_the_results": {"notes": ["The formation energy is relative to ferromagnetic fcc Ni, hcp Zn, diamond Ge and α-rhombohedral B.", "No lower state came from starting with parallel or opposed spins."]}, "run_times": {"relaxation_and_ground_state": ["The learned potential PET-OMat, first guess at the structure, which DFT may not use (20 atoms): 8 s on 4 vCPUs (AMD EPYC).", "r²SCAN single point, 7 runs (20 atoms): from 38 s (144 k-points, light settings) to 99 s (384 k-points) on 4 vCPUs (Intel Xeon), summing to 6.9 min.", "r²SCAN single point, 6 runs (spin-polarised, light settings): from 17 s (20 atoms, 144 k-points) to 32 s (40 atoms, 72 k-points) on 16 vCPUs (Intel Xeon), summing to 2.3 min.", "r²SCAN relaxation, 2 runs (20 atoms): 20 s (162 k-points, 5 steps) and 29 s (384 k-points, 6 steps) on 16 vCPUs (Intel Xeon).", "r²SCAN single point with band energies (20 atoms, 224 k-points, bands at 133 k-points): 32 s on 16 vCPUs (Intel Xeon).", "Together these used 86 vCPU-minutes."]}}